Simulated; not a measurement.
{"molecule": "WH2", "what": "How tungsten dihydride ionises, takes up an electron and breaks into ions, in the gas", "formula": "H2W", "about": "Each species is calculated as one molecule in vacuum, in its lowest form found. Molecules are chosen to fill series, and some have never been made.", "series": ["The ions of MH2, in the gas", "The ions of WHX, in the gas", "The ions of WX2, in the gas", "The ions of WOₙH2, in the gas", "The ions of WCpₙH2, in the gas", "The ions of WCp₂₋ₙHₙ, in the gas", "The ions of WHₙ, in the gas", "The ions of WH2Fₙ, in the gas", "The ions of WH₂₋ₙFₙ, in the gas", "The ions of WH2Clₙ, in the gas", "The ions of WH₂₋ₙClₙ, in the gas", "Ions by the loss of H from MH2, in the gas", "Ions by the loss of H from WHX, in the gas", "Ions by the loss of X from WHX, in the gas", "Ions by the loss of X from WX2, in the gas", "Ions by the loss of H from WOₙH2, in the gas", "Ions by the loss of H from WCpₙH2, in the gas", "Ions by the loss of H from WHₙ, in the gas", "Ions by the loss of H from WH2Fₙ, in the gas", "Ions by the loss of H from WH2Clₙ, in the gas"], "method": {"program": "PySCF 2.15.1, with density fitting. Our own code converges most of its orbitals, by direct minimisation, moves the atoms, and does some of its sums in a faster order.", "structures": "Relaxed in ωB97X-D3(BJ) and def2-TZVP (def2-SVP on C and H past 12 atoms), with core potentials beyond Kr, and with diffuse s and p functions for an anion. Differences of its forces gave the harmonic vibrations. Hirshfeld's charges and spins rest on spherical, spin-restricted Hartree–Fock atoms in their ground configurations, with fractional fillings.", "search": "A neutral's shapes, conformers and spins were searched with the learned potential OrbMol-v2, and then with DFT. Each ion was relaxed in its likely spins, first in def2-SVP, from the neutral's structure, from forms that the potential proposed and, with up to 8 atoms, from stretched and bent ones. It's the lowest form that any start reached, even if its bonds changed. Other isomers weren't searched for, and may lie lower.", "energies": "Differences of single points on those structures, with all electrons and scalar relativity (X2C), in x2c-TZVPPall with diffuse s, p and d functions (on H, x2c-TZVPall with a diffuse s). Each electronic state is the lowest found in ωB97X-D3(BJ), and the other methods start from it. Open shells are unrestricted, and so is a singlet where that was found to lower it. The main method is ωB97M-V, whose VV10 term is added after convergence, and B2GP-PLYP is a double hybrid. Each species has the spin that is lowest in ωB97M-V, unless all three other functionals put another lower. PBE0, and r²SCAN more so, tend to spread a hole or an extra electron too widely, which makes such ions too stable. An anion counts only if it holds its electron, in ωB97M-V and at its own structure, since the energy of one that doesn't depends on the basis.", "CCSD(T)": "On BHandHLYP's determinant of the same state, in x2c-QZVPPall with diffuse s to f functions (on H, x2c-TZVPPall with diffuse s and p). The empty orbitals are cut to the natural ones with fillings over about 10⁻⁴, and MP2 adds the rest. The valence is correlated, with the outer core of groups 1 to 12 and the filled d shell of groups 13 and 14. It isn't extrapolated to a complete basis.", "shared_terms": "Every method's value includes the same spin–orbit shift, from two-component X2C with Boettger's screening, in a split-valence basis, with 30% exact and 70% non-collinear Slater exchange, whose spin part is scaled where a transition metal's spin would otherwise change. In tests that scaling itself lowered a state by up to 0.14 eV (2% of an ionisation energy), and which states had it isn't recorded. The shift can also miss much of a degenerate level's lowering, which matters most in small radicals of heavy metals. Adiabatic values and thresholds are for 0 K, with the same unscaled zero-point energies. Vertical ones have none. An affinity is positive where the anion lies below the neutral."}, "checks_against_measurements": ["On 24 measured vertical ionisation energies of transition metals' compounds (d⁰ and d¹⁰ halides and oxides, metallocenes and two carbonyls), ωB97M-V is off by a mean of 0.22 eV (2.3%), which passes the limit of 5% that was set beforehand, as do its trends. It had no case like this one, so this counts as unchecked.", "On 23 measured adiabatic ionisation energies of transition metals' compounds (small oxides, carbonyls, Cp compounds and three monofluorides), ωB97M-V is off by a mean of 0.22 eV (2.9%), which passes the limit of 5% that was set beforehand, as do its trends. It had no case like this one, so this counts as unchecked.", "On 36 measured adiabatic electron affinities of transition metals' compounds (mostly oxides and carbonyls, with only two halides), ωB97M-V is off by a mean of 0.20 eV (9.8%), which passes the limit of 12% that was set beforehand, as do its trends. It had no case like this one, so this counts as unchecked.", "On 14 measured vertical detachment energies (two thirds of them of metal halides' closed-shell anions), ωB97M-V is off by a mean of 0.13 eV (2.7%), but that is too few to judge. It gave no value for 1 more. Its mean signed error is -2.0%, and its largest is 0.22 eV. Its differences between related molecules are 17% off, and 5 of the 5 that are clearly not zero have the right sign. The other methods' mean errors are PBE0-D3(BJ) 11.1% on 14, r²SCAN-D4 15.0% on 14, B2GP-PLYP-D3(BJ) 5.4% on 14, CCSD(T) 1.2% on 14.", "On 16 measured thresholds of dissociative ionisation (of halomethanes, three hydrides and three carbonyls), ωB97M-V is off by a mean of 0.25 eV (2.1%), which passes the limit of 3% that was set beforehand, as do its trends. It had no case like this one, so this counts as unchecked.", "Vertical affinities and the other thresholds have no check of their own."], "check_of_the_search": "120 of these molecules, of up to 25 atoms, were drawn at random and calculated again from other starts, with twice the search. Of 63 main-group ones, 59 kept their ionisation energies and adiabatic affinity within 0.05 eV (about 0.5% of an ionisation energy), and in 1 a value changed by over 0.2 eV or only one search found the ion. Of 57 with a transition metal, 54 kept their ionisation energies and adiabatic affinity within 0.05 eV (about 0.5% of an ionisation energy), and in none a value changed by over 0.2 eV or only one search found the ion.", "check_in_a_second_code": "Psi4 1.11 repeated ωB97M-V's single points for 56 small molecules drawn at random, from its own first guess and with no search for the electronic state. Of 99 adiabatic ionisation energies and affinities, 88 agree within 0.02 eV (about 0.2% of an ionisation energy, or 1% of an affinity), and 9 differ by over 0.1 eV. In 8 of those Psi4's total energies are the higher, as they would be if it stopped in a higher state. The median difference is 0.3 meV. ", "doubts": ["Some of these results are doubtful; see the notes after them."], "ionisation": {"vertical_ionisation_energy": {"eV": {"ωB97M-V": 8.28, "PBE0-D3(BJ)": 8.41, "r²SCAN-D4": 8.47, "B2GP-PLYP-D3(BJ)": 8.25, "CCSD(T)": 8.28}, "agreement": "They agree on its sign, and span 0.22 eV (3% of ωB97M-V's).", "of_which_eV": {"spin–orbit": -0.17}}, "adiabatic_ionisation_energy": {"the_ion_is": "rearranged", "eV": {"ωB97M-V": 8.31, "PBE0-D3(BJ)": 8.33, "r²SCAN-D4": 8.42, "B2GP-PLYP-D3(BJ)": 8.26, "CCSD(T)": 8.2}, "agreement": "They agree on its sign, and span 0.22 eV (3% of ωB97M-V's).", "of_which_eV": {"zero-point": 0.09, "spin–orbit": 0.03}}, "the_ion's_relaxation_from_the_neutral's_structure_in_ωB97M-V_eV": -0.26, "the_orbital_that_is_emptied_in_ωB97M-V": {"percent_on": {"W 5d": 99}, "rms_radius_Å": 1.2, "without_that_electron_it_is_a": "quartet"}, "notes": ["WH2⁺ has 1 new H–H contact at a bonding distance (0.80 Å).", "A spectrum is unlikely to show the adiabatic value, since that form is so unlike the neutral, and a barrier may lie between them.", "In the search's def2-SVP, the lowest form with the neutral's bonds is a quartet 0.1 eV higher, which may not be a minimum."]}, "attachment": {"vertical_electron_affinity": {"eV": {"ωB97M-V": 0.7, "PBE0-D3(BJ)": 0.59, "r²SCAN-D4": 0.61, "B2GP-PLYP-D3(BJ)": 0.58, "CCSD(T)": 0.75}, "agreement": "They agree on its sign, and span 0.17 eV (24% of ωB97M-V's).", "of_which_eV": {"spin–orbit": 0.19}}, "adiabatic_electron_affinity": {"eV": {"ωB97M-V": 0.74, "PBE0-D3(BJ)": 0.75, "r²SCAN-D4": 0.72, "B2GP-PLYP-D3(BJ)": 0.64, "CCSD(T)": 0.8}, "agreement": "They agree on its sign, and span 0.16 eV (22% of ωB97M-V's).", "of_which_eV": {"zero-point": 0.09, "spin–orbit": -0.04}}, "anion's_vertical_detachment_energy": {"eV": {"ωB97M-V": 1.74, "PBE0-D3(BJ)": 1.92, "r²SCAN-D4": 2.0, "B2GP-PLYP-D3(BJ)": 1.67, "CCSD(T)": 1.77}, "agreement": "They agree on its sign, and span 0.33 eV (19% of ωB97M-V's).", "of_which_eV": {"spin–orbit": -0.16}}, "the_ion's_relaxation_from_the_neutral's_structure_in_ωB97M-V_eV": -0.19, "the_extra_electron's_orbital_in_the_relaxed_anion_in_ωB97M-V": {"percent_on": {"W 5d": 100}, "rms_radius_Å": 1.3, "without_that_electron_it_is_a": "quintet"}}, "breaking": {"a_threshold_is": "The least energy that an electron has to bring, for two parts at rest in their lowest forms. An ion can appear later than that, since no barrier or rate of breaking is calculated, and attachment happens only at the molecule's resonances, which aren't calculated either. A negative threshold means that the step gives out energy. To break a bond into neutrals or an ion pair, an electron usually has to excite the molecule first, which can take several eV more than the energy given. Only the breaks that are listed were calculated, and another, such as one within a ligand or the loss of H2 or HX, may need less.", "breaks": [{"parts": [{"species": "WH", "name": "tungsten monohydride", "spins": {"WH": "sextet", "WH⁺": "quintet", "WH⁻": "quintet"}, "in_ωB97M-V_eV": {"adiabatic ionisation energy": 7.92, "adiabatic electron affinity": 0.99}}, {"species": "H", "name": "hydrogen atom", "spins": {"H": "doublet", "H⁺": "singlet", "H⁻": "singlet"}, "in_ωB97M-V_eV": {"adiabatic ionisation energy": 13.45, "adiabatic electron affinity": 0.76}}], "thresholds": [{"bond dissociation energy at 0 K": "WH2 → WH + H", "eV": {"ωB97M-V": 2.91, "PBE0-D3(BJ)": 2.76, "r²SCAN-D4": 2.84, "B2GP-PLYP-D3(BJ)": 2.83, "CCSD(T)": 2.82}, "agreement": "They agree on its sign, and span 0.15 eV (5% of ωB97M-V's).", "of_which_eV": {"zero-point": -0.16, "spin–orbit": 0.04}}, {"dissociative ionisation": "e⁻ + WH2 → WH⁺ + H + 2 e⁻", "eV": {"ωB97M-V": 10.83, "PBE0-D3(BJ)": 10.88, "r²SCAN-D4": 11.04, "B2GP-PLYP-D3(BJ)": 10.73, "CCSD(T)": 10.79}, "agreement": "They agree on its sign, and span 0.31 eV (3% of ωB97M-V's).", "of_which_eV": {"zero-point": -0.15, "spin–orbit": -0.19}, "dissociation_energy_of_WH2⁺_into_these_in_ωB97M-V_eV": 2.52}, {"dissociative ionisation": "e⁻ + WH2 → WH + H⁺ + 2 e⁻", "eV": {"ωB97M-V": 16.36, "PBE0-D3(BJ)": 16.39, "r²SCAN-D4": 16.44, "B2GP-PLYP-D3(BJ)": 16.41, "CCSD(T)": 16.42}, "agreement": "They agree on its sign, and span 0.08 eV (0% of ωB97M-V's).", "of_which_eV": {"zero-point": -0.16, "spin–orbit": 0.04}, "dissociation_energy_of_WH2⁺_into_these_in_ωB97M-V_eV": 8.05}, {"dissociative attachment": "e⁻ + WH2 → WH⁻ + H", "eV": {"ωB97M-V": 1.92, "PBE0-D3(BJ)": 2.01, "r²SCAN-D4": 2.09, "B2GP-PLYP-D3(BJ)": 1.99, "CCSD(T)": 1.8}, "agreement": "They agree on its sign, and span 0.29 eV (15% of ωB97M-V's).", "of_which_eV": {"zero-point": -0.18, "spin–orbit": -0.15}, "dissociation_energy_of_WH2⁻_into_these_in_ωB97M-V_eV": 2.66}, {"dissociative attachment": "e⁻ + WH2 → WH + H⁻", "eV": {"ωB97M-V": 2.15, "PBE0-D3(BJ)": 2.17, "r²SCAN-D4": 2.16, "B2GP-PLYP-D3(BJ)": 2.32, "CCSD(T)": 2.09}, "agreement": "They agree on its sign, and span 0.23 eV (11% of ωB97M-V's).", "of_which_eV": {"zero-point": -0.16, "spin–orbit": 0.04}, "dissociation_energy_of_WH2⁻_into_these_in_ωB97M-V_eV": 2.89}, {"ion pair": "e⁻ + WH2 → WH⁺ + H⁻ + e⁻", "eV": {"ωB97M-V": 10.07, "PBE0-D3(BJ)": 10.29, "r²SCAN-D4": 10.36, "B2GP-PLYP-D3(BJ)": 10.22, "CCSD(T)": 10.07}, "agreement": "They agree on its sign, and span 0.29 eV (3% of ωB97M-V's).", "of_which_eV": {"zero-point": -0.15, "spin–orbit": -0.19}}]}], "notes": ["In ωB97M-V the lowest dissociative ionisation here is e⁻ + WH2 → WH⁺ + H + 2 e⁻, at 10.83 eV. It's the lowest in the other methods too.", "In ωB97M-V the lowest dissociative attachment here is e⁻ + WH2 → WH⁻ + H, at 1.92 eV. It's the lowest in the other methods too."]}, "structures": [{"species": "WH2", "spin": "quintet", "⟨S²⟩_in_ωB97M-V": 6.02, "spins_relaxed": ["singlet", "triplet", "quintet"], "starts_relaxed": {"by the learned potential": 30, "by DFT": 15}, "in_ωB97X-D3(BJ)": {"parts": [{"part": "W", "count": 1, "Hirshfeld_charge_e": 0.26, "Hirshfeld_spin": 3.94}, {"part": "H", "count": 2, "distances_Å": {"W–H": 1.721}, "Hirshfeld_charge_e": -0.13, "Hirshfeld_spin": 0.03}], "angles_degrees": {"H–W–H": [115]}, "zero_point_energy_eV": 0.282, "harmonic_wavenumbers_cm⁻¹": "660 1934 1951", "atoms_Å": "W 0.000 0.000 0.000; H 1.609 0.610 -0.023; H -1.101 0.851 -1.012"}}, {"species": "WH2⁺", "spin": "sextet", "⟨S²⟩_in_ωB97M-V": 8.76, "spins_relaxed": ["doublet", "quartet", "sextet"], "electronic_energies_of_other_low_spins_over_this_one_eV": {"quartet": {"ωB97M-V": 0.19, "PBE0-D3(BJ)": 0.31, "r²SCAN-D4": 0.29, "B2GP-PLYP-D3(BJ)": 0.21}}, "starts_relaxed": {"by the learned potential": 40, "by DFT": 21}, "in_ωB97X-D3(BJ)": {"parts": [{"part": "W", "count": 1, "Hirshfeld_charge_e": 0.77, "Hirshfeld_spin": 4.83}, {"part": "H", "count": 2, "distances_Å": {"W–H": 1.934}, "Hirshfeld_charge_e": 0.11, "Hirshfeld_spin": 0.08}], "angles_degrees": {"H–W–H": [24]}, "zero_point_energy_eV": 0.374, "harmonic_wavenumbers_cm⁻¹": "1001 1420 3617", "atoms_Å": "W 0.000 0.000 0.000; H -0.684 -0.465 -1.748; H -0.853 -1.121 -1.326"}}, {"species": "WH2⁻", "spin": "sextet", "⟨S²⟩_in_ωB97M-V": 8.76, "spins_relaxed": ["doublet", "quartet", "sextet"], "electronic_energies_of_other_low_spins_over_this_one_eV": {"quartet": {"ωB97M-V": 0.15, "PBE0-D3(BJ)": 0.32, "r²SCAN-D4": 0.29, "B2GP-PLYP-D3(BJ)": 0.2}}, "starts_relaxed": {"by the learned potential": 40, "by DFT": 21}, "in_ωB97X-D3(BJ)": {"parts": [{"part": "W", "count": 1, "Hirshfeld_charge_e": -0.43, "Hirshfeld_spin": 4.86}, {"part": "H", "count": 2, "distances_Å": {"W–H": 1.887}, "Hirshfeld_charge_e": -0.28, "Hirshfeld_spin": 0.07}], "angles_degrees": {"H–W–H": [179]}, "zero_point_energy_eV": 0.195, "harmonic_wavenumbers_cm⁻¹": "152 152 1292 1552", "atoms_Å": "W 0.000 0.000 0.000; H 1.771 -0.150 0.633; H -1.767 0.163 -0.644"}}], "notes_on_the_results": {"doubts": ["In the reference determinant of B2GP-PLYP-D3(BJ), WH⁻ is a mixture of spins (⟨S²⟩ is 6.48, against 6.00 for a pure quintet), which makes B2GP-PLYP-D3(BJ) less sure.", "In ωB97M-V, WH2⁻ at the neutral's structure is a mixture of spins (⟨S²⟩ is 4.13, against 3.75 for a pure quartet), and no energy is corrected for that."]}, "run_times": ["search over shapes, conformers and spins, with the learned potential OrbMol-v2, 2 runs (2 to 3 atoms): 12 s each on 4 vCPUs (AMD EPYC, Intel Xeon).", "ωB97X-D3(BJ) relaxations of a neutral species, with its vibrations, and its single points in four functionals and with spin–orbit coupling, and its ions at that structure, its Hartree–Fock orbitals and its dipole in small fields, in PySCF, 3 runs (1 to 3 atoms): 6 to 332 s each on 4 vCPUs (AMD EPYC).", "CCSD(T) in a quadruple-zeta basis, in PySCF, 9 runs (1 to 3 atoms): 4 to 121 s each on 4 vCPUs (AMD EPYC, Intel Xeon).", "search over the ions' shapes, conformers and spins, with the learned potential OrbMol-v2 (3 atoms): 19 s on 4 vCPUs (AMD EPYC).", "ωB97X-D3(BJ) relaxations of a cation, with its vibrations, and its single points in four functionals and with spin–orbit coupling, in PySCF, 3 runs (1 to 3 atoms): 4 to 178 s each on 4 vCPUs (AMD EPYC).", "ωB97X-D3(BJ) relaxations of an anion, with its vibrations, and its single points in four functionals and with spin–orbit coupling, in PySCF, 3 runs (1 to 3 atoms): 4 to 234 s each on 4 vCPUs (AMD EPYC)."]}